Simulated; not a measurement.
{"formula": "Ca2Pd2Cu4P5", "space_group": "I4/mmm", "property": "optical response and colour of a metal", "method": {"name": "r²SCAN", "program": "dft", "known_error": "In our tests on 21 metals, its reflectance near 633 nm missed the measured one by 4 percentage points in the median, but by 19 to 28 in copper, TiN and AuAl₂, and in an earlier test by 38 in VN."}, "notes": ["The spectrum is that of independent particles, without local fields or spin–orbit coupling. The free electrons' damping isn't calculated, but taken as 0.1 eV. The transitions between bands are smeared by 0.1 eV, and their lifetimes, which would smooth peaks and dips, are left out.", "A reflectance is a flat surface's at normal incidence, and the colour is that of its mirror reflection in daylight. They and ε are means over polarisations. The film is free-standing and has that mean ε, and the sunlight is AM1.5G. The sphere is far smaller than the wavelength, and a value for a range is a mean over photon energy. The dip is the lowest clear local minimum from 390 to 750 nm, and its place is only rough.", "r²SCAN puts the filled d bands of Cu too high, so any transitions from them begin too low, in a true metal by some tenths of an eV.", "The lowest plasmon is taken as the first energy at which ε₁ rises through zero with an ε₂ under 2, or under 5 if that zero is sharp. The strongest peak of energy loss can lie far higher. Over 8 eV ε₁ often grazes zero, so the plasmon can be many eV wide, and another zero could have counted. Its energy hasn't been tested against measurement."], "structure": {"cell": {"a": 4.044, "c": 24.6}, "sites": [["Ca", "4e", 0, 0, 0.148], ["Pd", "4d", 0, 0.5, 0.25], ["Cu", "8g", 0, 0.5, 0.0526], ["P", "2a", 0, 0, 0], ["P", "4e", 0, 0, 0.3058], ["P", "4e", 0, 0, 0.3955]], "relaxed_in": "r²SCAN", "starting_structure": "a calculated one, made by putting other elements into a structure from the Materials Project or the Crystallography Open Database and relaxing it with the learned potential PET-OMat"}, "values": {"unscreened_plasma_energy_of_free_electrons_eV": 3.79, "least_unscreened_plasma_energy_over_polarisations_eV": 3.64, "polarisation_of_plasmon_and_onset": "none, as they are those of the mean ε", "lowest_plasmon_eV": 17.24, "interband_onset_eV": null, "reflectance_percent": {"450 nm": 40, "550 nm": 38, "633 nm": 33, "650 nm": 32}, "permittivity_at_633_nm": {"ε1": 7.0, "ε2": 9.1}, "dip_in_reflectance": {"wavelength_nm": 720, "reflectance_percent": 31}, "interband_ε2": {"0.5 eV": 34, "0.75 eV": 23, "1 eV": 18, "1.25 eV": 11, "1.5 eV": 7.4, "2 eV": 9.2, "3 eV": 12, "5 eV": 8.5}, "colour_CIELAB": {"L*": 67, "a*": -3, "b*": -4, "C*": 5}, "sunlight_absorbed_by_an_opaque_piece_percent": 54, "daylight_through_a_10_nm_film_percent": 36, "width_of_hyperbolic_range_eV": 0.0, "absorption_of_a_small_sphere_in_water_um2_per_um3": {"400 to 700 nm": 12, "700 to 1350 nm": 11}, "mean_interband_ε2_from_800_to_2500_nm": 18}, "ground_state": {"method": "r²SCAN", "program": "dft", "energy_above_hull_meV_per_atom": 23, "magnetic_order": "none"}, "notes_on_the_results": {"notes": ["The free electrons' plasma energy is 3.79 eV (3.9 across c and 3.6 along c). The mean ε₁ first rises through zero at 1.49 eV, but with an ε₂ of 7.9 that is too damped to count as a plasmon. The lowest zero that is sharp, or has little loss, is the plasmon at 17.24 eV.", "Up to 8 eV, the mean ε₂ of the transitions between bands has a local peak of 13 at 2.3 eV. It is already over 1 at 0.3 eV, the lowest energy that is looked at, so no onset is given. A clear window, in which it stays under 1 just above the plasmon, is looked for only where the plasmon lies under 5 eV.", "At 633 nm, by axis, ε is 5.7 + 6.0i across c and 9.6 + 15i along c. Depending on the polarisation, it reflects 27% across c and 44% along c, a contrast of 17 points.", "Between 0.5 and 5 eV, a small sphere of it in water absorbs with its most prominent peak at 1.46 eV, where its cross-section for each volume is 17 μm² per μm³ and ε is −1.1 + 8.4i for the polarisation that absorbs most. By 5 eV that cross-section has risen further, to 53. The sphere's plasmon needs ε₁ near −3.5 and a small ε₂.", "From 2.40 eV to 3.65 eV, ε₁ is negative for one polarisation and positive for another, and that is the widest of several such stretches. But to count as hyperbolic it has to be larger in size than ε₂ in both, and no such range is 0.05 eV wide. Within that stretch it comes nearest at 3.20 eV, where ε is 7.1 + 12i across c and −4.7 + 9.7i along c."]}, "run_times": {"this_property": ["r²SCAN single point with independent-particle optics (13 atoms, 288 k-points, 161 bands, k·p interpolation between the k-points): 2.1 min on 4 vCPUs (AMD EPYC)."]}}